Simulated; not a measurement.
{"formula": "Na4LiReO6", "space_group": "C2/m", "property": "orbital make-up of the electronic states", "method": {"name": "r²SCAN, with Löwdin's projections of the states", "program": "our DFT code", "known_error": "In our tests on 61 crystals, our DFT code and VASP agreed within 0.05 eV on a centre and 1 point on a share nine times in ten, but another choice of orbitals often changes a share by 10 to 60% of itself, and typically moves a centre by 0.1 eV, or by 0.3 for an early metal's d and 0.7 for a metal's p."}, "notes": ["Our DFT code projects the states on free atoms' orbitals, made orthogonal by Löwdin's method, and our own script averages over energy, so counts and shares are approximate.", "A shell's centre is the mean energy of the middle 80% of its filled states, over all its element's atoms, and its marks are the means around their 10% and 90% points. Its count includes its share of the bonds, so a formally empty shell has one too.", "What a shell has below the lowest energy that is counted, as in the 2s bands of N, O and F, is left out, so its count can be short.", "Energies are from the valence-band top, and states are counted down to −12 eV. A shell may have gaps between its marks, so its centre is a mean and needn't be a level. Weight in a distant band can pull a mark far out, and the centre too.", "The shares of the highest filled and the lowest empty state are means over any states that are degenerate with them. Those within 0.3 eV can differ, since a flatter band nearby can outweigh that state.", "The rest of the states lies in shells that aren't named, such as most elements' outer s, or in no orbital, as between the atoms. Most metals' empty p shells aren't projected on, so their neighbours' counts and shares take in part of that weight.", "These states are calculated without spin–orbit coupling, which would split Re 5d.", "The remaining notes are on the crystal's structure and ground state.", "The gap in r²SCAN is typically 20 to 30% too narrow, by our tests."], "structure": {"cell": {"a": 5.62, "b": 9.626, "c": 5.554, "beta": 115.5}, "sites": [["Na", "4g", 0, 0.3227, 0], ["Na", "4h", 0, 0.1668, 0.5], ["Li", "2a", 0, 0, 0], ["Re", "2d", 0, 0.5, 0.5], ["O", "4i", 0.3058, 0, 0.6999], ["O", "8j", 0.2284, 0.3626, 0.7301]], "relaxed_in": "r²SCAN", "starting_structure": "a calculated one from the Open Quantum Materials Database"}, "values": {"filled_shells": {"Re 5d": {"electrons_per_atom": 3.8, "centre_eV": -4.6, "lower_mark_eV": -4.9, "upper_mark_eV": -4.3}, "O 2p": {"electrons_per_atom": 5.0, "centre_eV": -1.8, "lower_mark_eV": -4.6, "upper_mark_eV": -0.3}}, "shares_within_0.3_eV_of_the_valence_band_top_percent": {"O 2p": 99, "the rest": 1}, "shares_within_0.3_eV_of_the_conduction_band_bottom_percent": {"Re 5d": 55, "O 2p": 37, "the rest": 8}, "shares_of_the_highest_filled_state_percent": {"O 2p": 98, "the rest": 1}, "shares_of_the_lowest_empty_state_percent": {"Re 5d": 56, "O 2p": 32, "the rest": 12}}, "ground_state": {"method": "r²SCAN", "program": "our DFT code", "energy_above_hull_meV_per_atom": 14, "magnetic_order": "none"}, "run_times": {"this_property": ["Our DFT code, r²SCAN single point with density of states (12 atoms, 180 k-points, 1,859-point k-mesh for the density of states): 26 s on 16 vCPUs (Intel Xeon)."]}}